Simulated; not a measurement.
{"property": "capture of carriers at a defect's level", "host": "β-Ga₂O₃", "formula": "Ga2O3", "space_group": "C2/m", "defect": "Be on a site of Ga next to C on a site of O", "symbol": "Be_Ga–C_O", "level": "(-1/-2)", "lies_on": "site 1 of Ga's 2 kinds (4 O at a mean 1.84 Å in the crystal) and site 3 of O's 3 kinds (3 Ga at a mean 1.87 Å in the crystal)", "series": ["Capture at the levels of Be_Ga–C_O in β-Ga₂O₃", "Capture at the (-1/-2) level of Be_Ga in β-Ga₂O₃, alone and with a neighbouring defect", "Capture at the (-1/-2) level of C_O in β-Ga₂O₃, alone and with a neighbouring defect"], "method": "Every value is calculated by DFT, and not measured, in our plane-wave PAW DFT code. Each is under its method's name: the screened hybrid HSE06; DD-r²SCAN, which is r²SCAN with a share of 1/ε∞ = 0.265 of unscreened exact exchange; the middle-range hybrid HISS; or plain r²SCAN, whose gap is too narrow. The cell has 170 sites, on r²SCAN's lattice, with one mean-value k-point and smooth cutoffs centred on 510 eV (HSE06 and HISS) and 540 eV (DD-r²SCAN and r²SCAN). Each charge's start came from a search of many sites, shapes and spins in r²SCAN and HSE06, on an earlier build. HSE06 relaxed those starts. To find two states that a downhill path joins, one charge's structure is then given the other charge and relaxed. Each method relaxed both states at those spins, and followed each along the line through the minima, with closed shells kept unpolarised. Lower electronic states were searched for at both minima's structures, and not at the other points. The points take a looser SCF tolerance than the default, which moved a test's energy by under 0.2 meV. Where the carrier leaves its orbital on the defect, the difference of the two curves is extended as a straight line. Levels have Kumagai and Oba's correction (Phys. Rev. B 89, 195205), and count from that method's own band edges. The ions beyond the cell are added, as a second vibration that a point charge displaces, to the relaxation energies, Huang–Rhys factors, light, barriers and cross-sections. Cross-sections follow Alkauskas, Yan and Van de Walle (Phys. Rev. B 90, 075202), on each method's anharmonic curves. All take HSE06's electron–phonon coupling with the bands within 26 meV of the edge, uncorrected for the cell's charge, and a point charge's Sommerfeld factor at HSE06's harmonic mean mass. That analysis is by our own code. There is no spin–orbit coupling, dispersion term, vibrational entropy or narrowing of the gap by vibrations.", "lab_check": {"result": "This kind missed most of the marks that were set before it was compared with measurements. Only its levels passed. The figures are HSE06's, mostly for Si, Ge and GaN, and no gate oxide or silicon nitride was checked.", "levels": "Passed in HSE06 and DD-r²SCAN, and missed in the other two. 55 of 57 were found, and missed by 0.13 eV on average (10% of the gap), and by up to 0.67. DD-r²SCAN's missed by 0.13, HISS's by 0.18 and r²SCAN's by 0.28. Differences within a host missed by 0.14 eV, which is 90% of their mean size, though those over 0.2 eV had the right sign in 93% of pairs. The only three in oxides (Ga₂O₃ and ZnO) were all about 0.4 eV too shallow (34 to 71% of their depth). HSE06's gaps of GaN and AlN are 8% too narrow, and the other hybrids' 5 to 16% too wide. Oxides' gaps may be further off.", "relaxation_energies": "Missed. 20 were too large by 0.17 eV on average (53% of the measured mean), as an offset and not a factor, and the other hybrids' were larger still. In GaN about 0.07 eV of that comes from how the measured ones are defined. Changes within a host were good to 28%, and those over 0.1 eV had the right sign in 96% of pairs. Ten phonon energies were 37% too low, largely as they leave out the ions beyond the cell.", "light": "Missed. All 16 energies were too low, by 0.45 eV on average (17%; DD-r²SCAN's missed by 12% and HISS's by 11%) and by up to 1.3 in ZnO, though changes over 0.2 eV within a host all had the right sign. Ten widths in GaN were within 11% on average, but their order was unreliable.", "cross_sections": "Missed badly. 30 of 44 got a value. The 16 that release under three times their relaxation energy were off by a median factor of 10, and by up to 10⁵. The other 14 were off by a median factor of about 6,000, and by up to 10¹⁰ or more, nearly all too low, as were all 7 at attractive centres.", "barriers": "Missed. The cross-sections' own had a value for only 11, which missed by 0.02 eV on average, or as much as their size. Of the 16 classical barriers on the curves, 8 were under 0.1 eV, and the rest were 0.12 to 2.3 eV. So a high barrier or a small cross-section here doesn't show that the real capture is slow."}, "known_error": "A random sample, of 69 levels of 25 defects, was repeated in HSE06 in a cell about twice as large, at one k-point. In gaps over 2 eV the levels moved by 0.3% of the gap on average, the relaxation energies by 1.5% of their mean and the barriers by 5% of theirs. In narrower gaps those were 1.3%, 7% and 27%, the last mostly in a few cases. Cross-sections typically moved under twofold, but at worst by over 10⁵ (in Ge). By the later, fuller set of those repeats, about one in nine distances between the minima, and one in seven Huang–Rhys factors, moved by 10% or more. Searching 26 crossings in all coordinates changed their barriers by about 20% of their mean, and lowered 5 by over 0.1 eV. In a small cell, VASP's HSE06 repeated 172 sums of the two relaxation energies to 0.3% of their mean in the wider gaps, and to 0.5% in the narrower. In one more it ended in another electronic state, and was 55% higher. A barrier that rests on an extended curve is rough. Searching 61 defects again, with three times the random moves, found a lower state at 7 of their 183 stable charges (4%).", "definitions": "Q is the mass-weighted distance along the straight line from the higher charge's minimum (x = 0) to the lower's (x = 1). A charge's relaxation energy is its energy at the other's structure above its own minimum. Its phonon energy is from the cell's curvature along Q about that minimum, and its Huang–Rhys factor counts the phonons in its relaxation. A barrier on the curves is the least classical energy at which the two states meet, with the carrier at its band's edge. Tunnelling or a crossing off the line can make a real activation energy far lower, and a repulsive centre's field adds to it. Marcus's is (released − λ)²/4λ, for the mean relaxation energy λ, where the two are within twofold. A capture is inverted if it releases more than the final charge's relaxation energy. Light's energies are vertical ones, between the level and that band's edge. They're given where they lie in the gap and both charges keep the carrier on the defect, and don't show that it glows. A width is at half height, for a Gaussian. It takes one vibration along the line for all those in the cell, and so is narrower than they would give wherever soft and stiff ones both take part. A cross-section is for direct capture by many phonons alone, into one final structure, and is the coefficient over √(3kT/m), with the density-of-states mass. It leaves out capture through excited or hydrogen-like states, other vibrations, Auger capture and light, so a real one can be far larger. The carrier is taken to be in its band, though many oxides trap holes by themselves. A host's atom between the sites, with an empty site beside it, has sometimes just swung aside by about 1 Å, with its bonds whole. A small v is a vacancy.", "notes_with_values_in_HSE06_unless_they_name_another_method": ["In this host HSE06 traps a hole with no defect, about 0.24 eV from its band's edge. So a defect binds one only by as much as its level is deeper than that.", "Some of these results are doubtful; see the notes after them."], "band_gap_eV": {"HSE06": 4.21, "DD-r²SCAN": 5.54, "HISS": 5.39, "r²SCAN": 3.02}, "level_above_valence_band_eV": {"HSE06": 4.13, "DD-r²SCAN": 4.66, "HISS": 4.73, "r²SCAN": 3.09}, "distance_between_the_minima_u½Å": {"HSE06": 3.84, "DD-r²SCAN": 3.78, "HISS": 3.92, "r²SCAN": 3.53}, "longest_move_of_an_atom_Å": {"HSE06": 0.63, "DD-r²SCAN": 0.6, "HISS": 0.62, "r²SCAN": 0.59}, "part_of_each_relaxation_energy_from_ions_beyond_the_cell_eV": 0.3, "states": [{"charge": -1, "net_spin_μB": 0, "structure_in_HSE06": "One C lies 0.54 Å from a 3-fold site of O, with 1 O at 1.68 Å, 1 Be at 1.82 Å and 2 Ga at 1.93 to 1.97 Å. One Be lies on a 4-fold site of Ga, with 3 O at 1.65 to 1.78 Å and 1 C at 1.82 Å. Those two atoms are 1.82 Å apart.", "relaxation_energy_eV": {"HSE06": 1.26, "DD-r²SCAN": 1.22, "HISS": 1.3, "r²SCAN": 1.06}, "phonon_energy_meV": {"HSE06": 54, "DD-r²SCAN": 47, "HISS": 54, "r²SCAN": 41}, "Huang_Rhys_factor": {"HSE06": 22.0, "DD-r²SCAN": 23.0, "HISS": 22.0, "r²SCAN": 23.0}}, {"charge": -2, "net_spin_μB": 1, "structure_in_HSE06": "One C lies on a 3-fold site of O, with 1 Be at 1.72 Å and 2 Ga at 1.87 to 1.91 Å. One Be lies on a 4-fold site of Ga, with 3 O at 1.65 to 1.91 Å and 1 C at 1.72 Å. Those two atoms are 1.72 Å apart.", "relaxation_is_a_rough_one_from_an_extended_curve_in": "HSE06, DD-r²SCAN, HISS and r²SCAN", "relaxation_energy_eV": {"HSE06": 2.33, "DD-r²SCAN": 2.74, "HISS": 3.15, "r²SCAN": 1.74}, "phonon_energy_meV": {"HSE06": 35, "DD-r²SCAN": 36, "HISS": 36, "r²SCAN": 35}, "Huang_Rhys_factor": {"HSE06": 62.0, "DD-r²SCAN": 72.0, "HISS": 82.0, "r²SCAN": 45.0}}], "electron_capture": {"reaction": "Be_Ga–C_O(-1) + e⁻ → Be_Ga–C_O(-2)", "centre": "repulsive", "energy_released_eV": {"HSE06": 0.08, "DD-r²SCAN": 0.88, "HISS": 0.66, "r²SCAN": -0.07}, "Marcus's_barrier_eV": {"HSE06": 0.41, "r²SCAN": 0.38}, "absorbed_light_that_frees_the_carrier_eV": {"HSE06": 1.34, "DD-r²SCAN": 2.11, "HISS": 1.95, "r²SCAN": 1.0}, "doubts_on_the_cross_section": "The coupling along the line is very weak, as it is where symmetry forbids it, so other vibrations, or a band just past the edge, may carry the capture.", "direct_multiphonon_cross_section_at_300_K_cm²": {"HSE06": "under 1e-24", "DD-r²SCAN": 6.3e-23, "HISS": "under 1e-24", "r²SCAN": "under 1e-24"}, "in_HSE06": {"coupling_eV_per_u½Å": 0.0021, "coupling_taken_at": "Be_Ga–C_O(-2)", "Sommerfeld_factor_at_300_K": 0.029}}, "hole_capture": {"reaction": "Be_Ga–C_O(-2) + h⁺ → Be_Ga–C_O(-1)", "centre": "attractive", "energy_released_eV": {"HSE06": 4.13, "DD-r²SCAN": 4.66, "HISS": 4.73, "r²SCAN": 3.09}, "barrier_on_the_curves_eV": {"HSE06": "not found, as the level stops moving", "DD-r²SCAN": "not found, as the level stops moving", "HISS": "not found, as the level stops moving"}, "Marcus's_barrier_eV": {"HSE06": 0.76, "r²SCAN": 0.51}, "emitted_light_eV": {"HSE06": 2.87, "DD-r²SCAN": 3.44, "HISS": 3.44, "r²SCAN": 2.02}, "its_width_at_0_K_eV": {"HSE06": 0.42, "DD-r²SCAN": 0.43, "HISS": 0.43, "r²SCAN": 0.42}, "doubts_on_the_cross_section": "An attractive centre often captures much faster through its hydrogen-like states.", "direct_multiphonon_cross_section_at_300_K_cm²": {"r²SCAN": "under 1e-24"}, "in_HSE06": {"coupling_eV_per_u½Å": 0.014, "coupling_taken_at": "Be_Ga–C_O(-2)", "Sommerfeld_factor_at_300_K": 56.0}}, "agreement_between_methods": {"the_level_lies": {"in the gap's upper half": "HSE06, DD-r²SCAN and HISS", "outside the gap": "r²SCAN"}, "the_electron's_capture_is": {"not inverted": "HSE06, DD-r²SCAN, HISS and r²SCAN"}, "the_hole's_capture_is": {"inverted": "HSE06, DD-r²SCAN, HISS and r²SCAN"}, "range_of_λ_among_the_hybrids_as_percent_of_its_mean": 21}, "atoms_in_HSE06": {"orbital_that_takes_the_carrier": "By Löwdin's projections at x = 0.5 and one k-point, which can make like atoms differ, it has 65% on C1 (mostly p) and 11% on O2 (mostly p), and 3% on the half of the atoms that is furthest from the defect.", "bonds_and_near_distances_that_change_most_Å_from_-1_to_-2": ["C1–O2 1.680 → 2.818", "Ga4–O2 2.132 → 1.940", "O4–Be1 1.778 → 1.908", "Ga5–O2 1.953 → 1.832", "Ga3–O2 1.937 → 1.833", "O5–Ga6 2.275 → 2.173"], "columns": "atom | place at x = 0, in Å from the defect's middle | move to x = 1, in Å | moments at x = 0 and 1, in μB | Bader charges likewise", "nearest_atoms": ["C1 | -0.44 -0.72 -0.34 | -0.09 0.04 0.51 | 0.00 0.64 | -1.06 -1.51", "Be1 | 0.44 0.72 0.34 | -0.04 0.03 0.16 | 0.00 0.04 | 1.73 1.73", "O1 | -0.46 2.10 0.17 | -0.01 0.02 0.04 | 0.00 0.00 | -1.44 -1.44", "O2 | -0.11 -0.83 -1.98 | 0.17 -0.03 -0.60 | 0.00 0.04 | -1.20 -1.34", "O3 | 0.84 0.65 2.03 | 0.07 0.07 0.08 | 0.00 0.02 | -1.44 -1.44", "O4 | 1.82 0.72 -0.78 | -0.03 -0.01 -0.02 | 0.00 0.01 | -1.42 -1.40", "Ga1 | 0.42 -2.28 0.39 | -0.01 0.01 0.04 | 0.00 0.06 | 1.74 1.70", "Ga2 | -2.39 -0.83 -0.13 | -0.01 0.00 0.06 | 0.00 0.05 | 1.82 1.78", "Ga3 | -0.94 0.73 -2.77 | 0.03 -0.05 -0.04 | 0.00 0.01 | 1.97 1.98", "Ga4 | 2.01 -0.82 -2.10 | -0.07 0.00 -0.05 | 0.00 0.01 | 2.03 2.04", "Ga5 | -0.95 -2.40 -2.80 | 0.02 0.02 -0.05 | 0.00 0.01 | 1.96 1.97", "Ga6 | 0.61 2.11 3.24 | 0.00 0.05 0.06 | 0.00 0.00 | 2.03 2.03", "O5 | 0.45 3.73 4.83 | -0.01 -0.01 -0.02 | 0.00 0.00 | -1.35 -1.35"]}, "curves_in_HSE06": {"columns": "x | Q in u½Å | the cell's energy in eV above its own minimum, of Be_Ga–C_O(-1) | of Be_Ga–C_O(-2). Brackets mark a point that the curve leaves out, as one charge's electrons are changing their state there or before it, and a dash one that wasn't obtained.", "points": ["-0.44 | -1.69 | 2.702 | (3.719)", "-0.36 | -1.40 | 1.465 | (2.487)", "-0.27 | -1.03 | 0.607 | (1.635)", "-0.25 | -0.94 | 0.468 | (1.497)", "0.00 | 0.00 | 0.000 | (1.037)", "0.17 | 0.64 | 0.078 | (1.103)", "0.33 | 1.28 | 0.227 | (1.063)", "0.50 | 1.92 | 0.392 | 0.619", "0.67 | 2.56 | 0.564 | 0.263", "0.83 | 3.20 | 0.751 | 0.063", "1.00 | 3.84 | 0.966 | 0.000", "1.25 | 4.79 | 1.370 | 0.125", "1.54 | 5.93 | 2.048 | 0.591", "1.84 | 7.07 | 3.000 | 1.415", "2.13 | 8.19 | 4.279 | 2.629"]}, "host_crystal": {"primitive_cell_Å": ["0.0000 3.0398 0.0000", "-1.3888 0.0000 5.6410", "6.1283 -1.5199 0.0022"], "supercell_matrix": [[-2, -2, -1], [-4, 1, 0], [1, -1, -2]], "nearest_image_Å": 12.6, "means_over_directions_in_r²SCAN": {"optical_permittivity": 3.78, "static_permittivity": 11.0, "mean_longitudinal_optical_phonon_meV": 80}, "masses_of_one_band_and_valley_in_HSE06": {"electron": {"density_of_states": 0.27, "harmonic_mean": 0.27}, "hole": {"density_of_states": 3.7, "harmonic_mean": 3.6}}}, "notes_on_the_results": {"notes_with_values_in_HSE06_unless_they_name_another_method": ["In the search for starts this pair at -1 and -2 lay above its separated parts at every Fermi level, so there it isn't bound, and would last only while they can't move.", "When the lowest Be_Ga–C_O(-1) was given an electron, a carrier stayed spread over the cell as it relaxed.", "In HSE06, DD-r²SCAN and HISS the level stops moving along the line before it reaches the valence band. An excited state, which an extended curve may follow, or other motions could still take it there, so this doesn't show that holes are captured slowly.", "In HSE06 and HISS an atom moves by over 0.6 Å, so one straight vibration describes the change only roughly.", "In r²SCAN the level lies outside the gap, so one of the two charges would give up its carrier to a band."]}, "run_times": ["HSE06 relaxation and search for lower electronic states in our DFT code, 4 runs (170 atoms): 26 to 32 s each on one H100.", "HSE06 in our DFT code: both charges' relaxations, the points of both curves, and the searches for lower electronic states (170 atoms): 215 s on one H100.", "HSE06 relaxation of the perfect supercell, and band edges in the primitive cell, in our DFT code (170 atoms): 19 s on one H200.", "HSE06 electron–phonon couplings with the band edges in our DFT code (170 atoms): 114 s on one H100.", "DD-r²SCAN in our DFT code: both charges' relaxations, the points of both curves, and the searches for lower electronic states (170 atoms): 310 s on one H100.", "DD-r²SCAN relaxation of the perfect supercell, and band edges in the primitive cell, in our DFT code (170 atoms): 17 s on one H200.", "HISS in our DFT code: both charges' relaxations, the points of both curves, and the searches for lower electronic states (170 atoms): 326 s on one H100.", "HISS relaxation of the perfect supercell, and band edges in the primitive cell, in our DFT code (170 atoms): 51 s on one H200.", "r²SCAN in our DFT code: both charges' relaxations, the points of both curves, and the searches for lower electronic states (170 atoms): 1,326 s on 32 vCPUs (AMD EPYC 9755).", "r²SCAN relaxation of the perfect supercell, and band edges in the primitive cell, in our DFT code (170 atoms): 20 s on 32 vCPUs (AMD EPYC)."]}